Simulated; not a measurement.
{"formula": "RbCuGa2Cl8", "space_group": "P-3", "property": "relaxed structure and formation energy", "method": {"name": "r²SCAN+rVV10", "program": "dft"}, "notes": ["A learned potential took the relaxation's first steps, and DFT finished it. No distortion of lower symmetry was looked for, except any that an order of spins or orbitals brings, so the crystal may be unstable against one.", "The hull is built from a list of measured and predicted phases of these elements, in the same method. Most of those were relaxed by a learned potential and then loosely by DFT, which in a few left the potential's cell as it was.", "In our tests the cohesive energies of 22 transition metals missed by 0.4 eV per atom on average, and a compound carries its elements' errors in proportion.", "A label such as Cl1 counts that element's sites, in the structure's order.", "The formation energy is relative to bcc Rb, fcc Cu, α-Ga and Cl₂ molecules.", "Our list of phases has no other structure of this formula, so none was compared.", "r²SCAN binds monovalent Cu in halides too weakly against divalent Cu and the metal, by 0.3 to 0.5 eV for each Cu atom in our tests against measurement. So it makes the real CuCl, CuBr and CuI unstable, and halides with less Cu too stable.", "r²SCAN+rVV10 puts Cu's and Ag's filled d levels too high, so such a compound's gap is typically 1 to 2 eV too narrow, and can close."], "structure": {"cell": {"a": 6.228, "c": 8.833}, "sites": [["Rb", "1a", 0, 0, 0], ["Cu", "1b", 0, 0, 0.5], ["Ga", "2d", "1/3", "2/3", 0.258], ["Cl", "2d", "1/3", "2/3", 0.0105], ["Cl", "6g", 0.0025, 0.3254, 0.3319]], "relaxed_in": "r²SCAN+rVV10", "before_relaxation": {"source": "a calculated one from the Alexandria database", "space_group": "P-3", "cell": {"a": 6.487, "c": 9.289}, "sites": [["Rb", "1a", 0, 0, 0], ["Cu", "1b", 0, 0, 0.5], ["Ga", "2d", "1/3", "2/3", 0.264], ["Cl", "2d", "1/3", "2/3", 0.0262], ["Cl", "6g", 0.023, 0.3259, 0.3346]]}}, "values": {"formation_energy_eV_per_atom": -1.463, "energy_above_hull_meV_per_atom": 17, "cohesive_energy_eV_per_atom": 3.26, "band_gap_eV": 2.1, "gap_is_direct": true, "least_direct_gap_eV": 2.1, "density_g_per_cm3": 3.2, "volume_Å3_per_atom": 24.73, "magnetic_order": "none", "dimensions_of_bonding": 3, "is_polar": false, "nearest_neighbours_Å": {"Ga–Cl": 2.19, "Cu–Cl": 2.51, "Rb–Cl": 3.56}, "neighbours": {"Rb": "12 Cl (6 at 3.56 and 6 at 3.60 Å) [RbCl₁₂ cuboctahedron]", "Cu": "6 Cl at 2.51 Å [CuCl₆ octahedron]", "Ga": "4 Cl at 2.19 Å [GaCl₄ tetrahedron]", "Cl1": "1 Ga at 2.19 Å and 3 Rb at 3.60 Å", "Cl2": "1 Ga at 2.19 Å, 1 Cu at 2.51 Å (Ga–Cl–Cu 126°) and 1 Rb at 3.56 Å"}, "lowest_mixture_of_other_formulas": [{"formula": "CuGaCl4", "space_group": "P-42c", "share_of_atoms": 0.5, "formation_energy_eV_per_atom": -1.156, "structure_is_from": "the Materials Project"}, {"formula": "RbGaCl4", "space_group": "Pnma", "share_of_atoms": 0.5, "formation_energy_eV_per_atom": -1.806, "structure_is_from": "the Materials Project"}], "energy_above_that_mixture_meV_per_atom": 17}, "notes_on_the_results": {"notes": ["Through its 6 Cl, Cu shares corners with 6 Ga. Through its 4 Cl, Ga shares corners with 3 Cu. That count leaves out Rb.", "No moments survive from a start with parallel spins.", "The band gap is direct, at Γ. The valence bands are as high at M, to within 0.01 eV."], "on_the_method": {"known_error": "On compounds with a large volume per atom in our tests, it missed measured formation enthalpies by 0.06 eV per atom and volumes by 1.7% on average. Its competing phases and elements may have used any of our builds. Put on one zero, their energies agreed within 0.13 meV per atom in nine of ten, but about one magnetic run in fifty ended in another state."}}, "run_times": {"relaxation_and_ground_state": ["The learned potential PET-MAD, first guess at the structure, which DFT may not use (12 atoms): 19 s on 4 vCPUs (AMD EPYC).", "r²SCAN+rVV10 single point, 2 runs (12 atoms): 16 s (36 k-points, spin-polarised) and 22 s (144 k-points) on 4 vCPUs (Intel Xeon).", "r²SCAN+rVV10 relaxation (12 atoms, 36 k-points, 6 steps): 13 s on 16 vCPUs (Intel Xeon).", "r²SCAN+rVV10 single point with band energies (12 atoms, 36 k-points, bands at 38 k-points): 12 s on 16 vCPUs (Intel Xeon).", "r²SCAN+rVV10 single point with band energies (12 atoms, 36 k-points, bands at 10 k-points): 14 s on 4 vCPUs (Intel Xeon).", "Together these used 11 vCPU-minutes."]}}